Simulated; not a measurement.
{"formula": "InZr4N3", "space_group": "P6_3/mmc", "property": "surface energy and work function", "of": {"face": "(1 0 -1 1)", "terminations": ["In, with Zr at 0.66 Å, Zr at 1.21 Å, N at 1.46 Å, ZrN at 2.27 Å, In at 2.81 Å, N at 3.04 Å, Zr at 3.36 Å, Zr at 3.47 Å, Zr (out of ZrN) at 3.82 Å, Zr at 4.01 Å, N at 4.26 Å, N at 4.44 Å, N at 4.62 Å and ZrN at 5.07 Å beneath it as cut", "Zr, with N (out of ZrN) at 1.07 Å, In at 1.60 Å, Zr at 2.15 Å, Zr at 2.26 Å, Zr at 2.81 Å, N at 3.05 Å, N at 3.23 Å, ZrN at 3.87 Å, Zr at 4.32 Å, In at 4.40 Å, N at 4.64 Å and Zr at 4.95 Å beneath it as cut"]}, "method": {"name": "r²SCAN on a slab", "program": "dft", "known_error": "In our r²SCAN tests, work functions were 0.2 eV too low on average and up to 0.7 (37 faces of 16 crystals), and five elements' mean surface energies within 21% of measurement; compounds' are untested."}, "notes": ["The surface stress is rough: in our test on one face of a metal, it went from 0.8 to 1.9 N/m with the mesh and the thickness.", "The cut isn't flat, but goes round some atoms.", "The cut breaks 33.4 Zr–Zr (3.16 to 3.31 Å), 14.3 Zr–N (2.27 to 2.32 Å), 6.0 In–Zr (3.12 Å) and 4.8 In–In (3.26 Å) bonds per nm², for the two new faces together.", "The slab's two sides differ, so its energy and stress are their means, and any pair of numbers is in the order of the terminations.", "The slab is bare and stoichiometric. A learned potential (PET-OMat) chose its cut and starting positions, from which r²SCAN relaxed it, with its middle held. A reconstruction may have been missed, and no other thickness was tried."], "structure": {"cell": {"a": 3.259, "c": 25.593}, "sites": [["In", "2c", "1/3", "2/3", 0.25], ["Zr", "4e", 0, 0, 0.1527], ["Zr", "4f", "1/3", "2/3", 0.0533], ["N", "2a", 0, 0, 0], ["N", "4f", "1/3", "2/3", 0.6028]], "relaxed_in": "r²SCAN", "starting_structure": "a calculated one from the Open Quantum Materials Database", "slab": {"atoms": 64, "thickness_A": 11.2, "surface_cell": {"a": 3.26, "b": 25.8, "gamma": 86.4}}}, "values": {"mean_surface_energy_J_per_m2": 1.88, "work_function_eV": [3.18, 2.99], "mean_tensile_surface_stress_averaged_over_directions_N_per_m": 3.2, "outer_atoms_move_out_from_slab_middle_A": [{"In": -0.09}, {"Zr": -0.23}]}, "ground_state": {"method": "r²SCAN", "program": "dft", "energy_above_hull_meV_per_atom": 0, "magnetic_order": "none"}, "run_times": {"this_property": ["The learned potential PET-OMat, first guess at the structure, which DFT may not use (16 atoms): 7 s on 4 vCPUs (AMD EPYC).", "The learned potential PET-OMat, screening and relaxations of candidate slabs, 4 runs: from 37 s (at most 112 atoms, 1 face) to 2.6 min (at most 112 atoms, 11 faces) on 16 vCPUs, summing to 6.4 min.", "r²SCAN relaxation in a fixed cell, 3 runs (cell with vacuum): from 18 s (16 atoms, 144 k-points, 5 steps) to 3.2 min (64 atoms, 24 k-points, 6 steps) on 16 vCPUs, summing to 5.4 min.", "r²SCAN single point (64 atoms, 51 k-points, cell with vacuum): 5 s on one H100 GPU.", "r²SCAN single point, 4 runs: from 5 s (16 atoms, 867 k-points) to 2.8 min (64 atoms, 51 k-points, cell with vacuum) on 16 vCPUs, summing to 3.6 min.", "r²SCAN single point (16 atoms, 1,224 k-points): 3.7 min on 4 vCPUs (Intel Xeon 6975P-C).", "Together these used 4.4 vCPU-hours and 5 s of an H100.", "These runs were for 3 cuts of its faces together."]}}